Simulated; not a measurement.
{"formula": "ZnCrTi(PO4)3", "space_group": "R3c", "property": "infrared spectrum", "method": {"name": "r²SCAN+U (U = 1 eV on Cr and 1.4 eV on Ti), from the harmonic vibrations at Γ and the Born charges, with those charges from Berry phases, and with the electronic permittivity in HSE06", "program": "dft", "known_error": "In our tests of r²SCAN on 200 measured infrared and Raman lines of 41 crystals, half of the frequencies were within 1.6% and nine in ten within 7%, soft ones worst, but no intensity was compared with a measurement; none of those tests was on a magnet."}, "notes": ["In our tests HSE06's electronic permittivity was 5% below the measured one in MnO, and 7 to 25% below PBEsol+U's in four oxides.", "By symmetry, the optical modes are 17A1 + 35E, seen in both Raman and infrared spectra; and 18A2, seen in neither.", "Only a few kinds of bond are examined in naming a mode's motion, so it may also stretch others.", "The lines are at their harmonic, transverse frequencies. Stability away from Γ wasn't calculated. Intensities are areas, averaged over directions and for a mole of the formula as it's written. A relative one has the largest as 100, and is null where symmetry forbids the line. Brackets give the direction of the field that is absorbed. Only the main shares of the kinetic energy are given.", "The remaining notes are on the crystal's structure and ground state.", "In our tests on oxides, the gap in r²SCAN with a U missed measured ones by 0.5 eV on average, and was about as often too wide as too narrow.", "r²SCAN+U can choose the wrong magnetic order, or give one to a crystal that really has none."], "caution": "Some of these results are doubtful; see the notes after them.", "values": {"infrared_active_lines": 52, "strongest_line_cm-1": 985, "its_intensity_km_per_mol": 3864, "total_intensity_km_per_mol": 21052, "highest_polar_longitudinal_frequency_cm-1": 1287, "lines": [{"frequency_cm-1": 84, "symmetry": "E (⊥ c)", "relative_intensity": 0, "raman_active": true, "kinetic_energy": "Zn 90%"}, {"frequency_cm-1": 94, "symmetry": "E (⊥ c)", "relative_intensity": 3, "raman_active": true, "kinetic_energy": "Zn 62%, O 29%"}, {"frequency_cm-1": 99, "symmetry": "A2", "relative_intensity": null, "raman_active": false, "kinetic_energy": "O 96%", "motion": "turns PO₄ groups"}, {"frequency_cm-1": 102, "symmetry": "E (⊥ c)", "relative_intensity": 0, "raman_active": true, "kinetic_energy": "O 78%"}, {"frequency_cm-1": 109, "symmetry": "E (⊥ c)", "relative_intensity": 0, "raman_active": true, "kinetic_energy": "O 67%, Zn 19%"}, {"frequency_cm-1": 129, "symmetry": "A2", "relative_intensity": null, "raman_active": false, "kinetic_energy": "O 51%, Zn 34%"}, {"frequency_cm-1": 146, "symmetry": "A1 (∥ c)", "relative_intensity": 0, "raman_active": true, "kinetic_energy": "O 99%", "motion": "turns PO₄ groups"}, {"frequency_cm-1": 154, "symmetry": "E (⊥ c)", "relative_intensity": 0, "raman_active": true, "kinetic_energy": "O 55%, P 18%, Ti 18%"}, {"frequency_cm-1": 179, "symmetry": "E (⊥ c)", "relative_intensity": 1, "raman_active": true, "kinetic_energy": "O 61%"}, {"frequency_cm-1": 180, "symmetry": "A2", "relative_intensity": null, "raman_active": false, "kinetic_energy": "O 69%, P 19%"}, {"frequency_cm-1": 188, "symmetry": "A1 (∥ c)", "relative_intensity": 1, "raman_active": true, "kinetic_energy": "O 54%, Zn 22%, P 19%", "motion": "shifts PO₄ groups"}, {"frequency_cm-1": 191, "symmetry": "A1 (∥ c)", "relative_intensity": 0, "raman_active": true, "kinetic_energy": "O 61%, P 17%"}, {"frequency_cm-1": 194, "symmetry": "A2", "relative_intensity": null, "raman_active": false, "kinetic_energy": "O 57%, Zn 38%"}, {"frequency_cm-1": 205, "symmetry": "A1 (∥ c)", "relative_intensity": 8, "raman_active": true, "kinetic_energy": "Zn 47%, O 38%"}, {"frequency_cm-1": 215, "symmetry": "E (⊥ c)", "relative_intensity": 1, "raman_active": true, "kinetic_energy": "O 58%, Cr 16%, Ti 16%"}, {"frequency_cm-1": 224, "symmetry": "E (⊥ c)", "relative_intensity": 1, "raman_active": true, "kinetic_energy": "O 74%, P 19%"}, {"frequency_cm-1": 238, "symmetry": "E (⊥ c)", "relative_intensity": 0, "raman_active": true, "kinetic_energy": "O 75%", "motion": "turns PO₄ groups"}, {"frequency_cm-1": 247, "symmetry": "E (⊥ c)", "relative_intensity": 2, "raman_active": true, "kinetic_energy": "O 81%"}, {"frequency_cm-1": 258, "symmetry": "A1 (∥ c)", "relative_intensity": 0, "raman_active": true, "kinetic_energy": "O 88%", "motion": "turns PO₄ groups"}, {"frequency_cm-1": 263, "symmetry": "A2", "relative_intensity": null, "raman_active": false, "kinetic_energy": "O 63%, Zn 16%", "motion": "shifts PO₄ groups"}, {"frequency_cm-1": 268, "symmetry": "A2", "relative_intensity": null, "raman_active": false, "kinetic_energy": "O 75%, P 25%", "motion": "shifts PO₄ groups"}, {"frequency_cm-1": 269, "symmetry": "E (⊥ c)", "relative_intensity": 3, "raman_active": true, "kinetic_energy": "O 91%", "motion": "turns PO₄ groups"}, {"frequency_cm-1": 274, "symmetry": "E (⊥ c)", "relative_intensity": 0, "raman_active": true, "kinetic_energy": "O 77%", "motion": "shifts PO₄ groups"}, {"frequency_cm-1": 276, "symmetry": "A1 (∥ c)", "relative_intensity": 0, "raman_active": true, "kinetic_energy": "O 67%", "motion": "turns PO₄ groups"}, {"frequency_cm-1": 290, "symmetry": "E (⊥ c)", "relative_intensity": 6, "raman_active": true, "kinetic_energy": "O 77%"}, {"frequency_cm-1": 300, "symmetry": "A2", "relative_intensity": null, "raman_active": false, "kinetic_energy": "Cr 35%, Ti 34%, O 29%"}, {"frequency_cm-1": 319, "symmetry": "A1 (∥ c)", "relative_intensity": 5, "raman_active": true, "kinetic_energy": "O 59%, Ti 28%"}, {"frequency_cm-1": 343, "symmetry": "E (⊥ c)", "relative_intensity": 21, "raman_active": true, "kinetic_energy": "O 63%, Cr 21%"}, {"frequency_cm-1": 350, "symmetry": "E (⊥ c)", "relative_intensity": 7, "raman_active": true, "kinetic_energy": "O 69%"}, {"frequency_cm-1": 365, "symmetry": "E (⊥ c)", "relative_intensity": 27, "raman_active": true, "kinetic_energy": "O 71%, Cr 15%"}, {"frequency_cm-1": 379, "symmetry": "A2", "relative_intensity": null, "raman_active": false, "kinetic_energy": "O 39%, Ti 25%, Cr 21%"}, {"frequency_cm-1": 381, "symmetry": "E (⊥ c)", "relative_intensity": 12, "raman_active": true, "kinetic_energy": "O 68%, Ti 25%"}, {"frequency_cm-1": 385, "symmetry": "A1 (∥ c)", "relative_intensity": 38, "raman_active": true, "kinetic_energy": "O 51%, Cr 33%"}, {"frequency_cm-1": 395, "symmetry": "E (⊥ c)", "relative_intensity": 31, "raman_active": true, "kinetic_energy": "O 66%, Cr 30%"}, {"frequency_cm-1": 395, "symmetry": "A2", "relative_intensity": null, "raman_active": false, "kinetic_energy": "O 75%"}, {"frequency_cm-1": 436, "symmetry": "A2", "relative_intensity": null, "raman_active": false, "kinetic_energy": "O 92%", "motion": "bends PO₄ groups"}, {"frequency_cm-1": 442, "symmetry": "A1 (∥ c)", "relative_intensity": 1, "raman_active": true, "kinetic_energy": "O 94%", "motion": "bends PO₄ groups"}, {"frequency_cm-1": 447, "symmetry": "E (⊥ c)", "relative_intensity": 0, "raman_active": true, "kinetic_energy": "O 77%", "motion": "bends PO₄ groups"}, {"frequency_cm-1": 454, "symmetry": "E (⊥ c)", "relative_intensity": 0, "raman_active": true, "kinetic_energy": "O 95%", "motion": "bends PO₄ groups"}, {"frequency_cm-1": 464, "symmetry": "E (⊥ c)", "relative_intensity": 0, "raman_active": true, "kinetic_energy": "O 95%", "motion": "bends PO₄ groups"}, {"frequency_cm-1": 486, "symmetry": "A2", "relative_intensity": null, "raman_active": false, "kinetic_energy": "O 76%", "motion": "bends PO₄ groups"}, {"frequency_cm-1": 487, "symmetry": "A1 (∥ c)", "relative_intensity": 0, "raman_active": true, "kinetic_energy": "O 87%", "motion": "bends PO₄ groups"}, {"frequency_cm-1": 531, "symmetry": "E (⊥ c)", "relative_intensity": 0, "raman_active": true, "kinetic_energy": "O 62%, P 36%", "motion": "bends PO₄ groups"}, {"frequency_cm-1": 534, "symmetry": "E (⊥ c)", "relative_intensity": 0, "raman_active": true, "kinetic_energy": "O 60%, P 38%", "motion": "bends PO₄ groups"}, {"frequency_cm-1": 544, "symmetry": "A2", "relative_intensity": null, "raman_active": false, "kinetic_energy": "O 61%, P 39%", "motion": "bends PO₄ groups"}, {"frequency_cm-1": 546, "symmetry": "A1 (∥ c)", "relative_intensity": 2, "raman_active": true, "kinetic_energy": "O 49%, P 39%", "motion": "bends PO₄ groups"}, {"frequency_cm-1": 555, "symmetry": "E (⊥ c)", "relative_intensity": 0, "raman_active": true, "kinetic_energy": "O 53%, P 35%", "motion": "bends PO₄ groups"}, {"frequency_cm-1": 557, "symmetry": "A2", "relative_intensity": null, "raman_active": false, "kinetic_energy": "O 59%, P 40%", "motion": "bends PO₄ groups"}, {"frequency_cm-1": 565, "symmetry": "E (⊥ c)", "relative_intensity": 0, "raman_active": true, "kinetic_energy": "O 63%, P 27%", "motion": "bends PO₄ groups"}, {"frequency_cm-1": 581, "symmetry": "A1 (∥ c)", "relative_intensity": 3, "raman_active": true, "kinetic_energy": "O 56%, P 28%", "motion": "bends PO₄ groups"}, {"frequency_cm-1": 641, "symmetry": "A1 (∥ c)", "relative_intensity": 13, "raman_active": true, "kinetic_energy": "O 57%, P 40%", "motion": "bends PO₄ groups"}, {"frequency_cm-1": 665, "symmetry": "E (⊥ c)", "relative_intensity": 1, "raman_active": true, "kinetic_energy": "O 61%, P 30%", "motion": "bends PO₄ groups"}, {"frequency_cm-1": 680, "symmetry": "E (⊥ c)", "relative_intensity": 0, "raman_active": true, "kinetic_energy": "O 61%, P 29%", "motion": "bends PO₄ groups"}, {"frequency_cm-1": 706, "symmetry": "A2", "relative_intensity": null, "raman_active": false, "kinetic_energy": "O 66%, P 22%", "motion": "bends PO₄ groups"}, {"frequency_cm-1": 918, "symmetry": "E (⊥ c)", "relative_intensity": 96, "raman_active": true, "kinetic_energy": "O 58%, P 41%", "motion": "stretches P–O antisymmetrically"}, {"frequency_cm-1": 926, "symmetry": "E (⊥ c)", "relative_intensity": 10, "raman_active": true, "kinetic_energy": "O 65%, P 35%", "motion": "stretches P–O antisymmetrically"}, {"frequency_cm-1": 972, "symmetry": "A1 (∥ c)", "relative_intensity": 31, "raman_active": true, "kinetic_energy": "O 66%, P 33%", "motion": "stretches P–O antisymmetrically"}, {"frequency_cm-1": 985, "symmetry": "E (⊥ c)", "relative_intensity": 100, "raman_active": true, "kinetic_energy": "O 65%, P 35%", "motion": "stretches P–O antisymmetrically"}, {"frequency_cm-1": 993, "symmetry": "E (⊥ c)", "relative_intensity": 12, "raman_active": true, "kinetic_energy": "O 63%, P 37%", "motion": "stretches P–O antisymmetrically"}, {"frequency_cm-1": 1010, "symmetry": "E (⊥ c)", "relative_intensity": 3, "raman_active": true, "kinetic_energy": "O 86%", "motion": "stretches P–O"}, {"frequency_cm-1": 1018, "symmetry": "E (⊥ c)", "relative_intensity": 7, "raman_active": true, "kinetic_energy": "O 89%", "motion": "stretches P–O"}, {"frequency_cm-1": 1024, "symmetry": "A2", "relative_intensity": null, "raman_active": false, "kinetic_energy": "O 88%", "motion": "stretches P–O"}, {"frequency_cm-1": 1049, "symmetry": "A1 (∥ c)", "relative_intensity": 5, "raman_active": true, "kinetic_energy": "O 88%", "motion": "stretches P–O"}, {"frequency_cm-1": 1080, "symmetry": "A2", "relative_intensity": null, "raman_active": false, "kinetic_energy": "O 69%, P 30%", "motion": "stretches P–O antisymmetrically"}, {"frequency_cm-1": 1092, "symmetry": "A1 (∥ c)", "relative_intensity": 0, "raman_active": true, "kinetic_energy": "O 74%, P 26%", "motion": "stretches P–O antisymmetrically"}, {"frequency_cm-1": 1153, "symmetry": "E (⊥ c)", "relative_intensity": 13, "raman_active": true, "kinetic_energy": "O 71%, P 29%", "motion": "stretches P–O antisymmetrically"}, {"frequency_cm-1": 1155, "symmetry": "A2", "relative_intensity": null, "raman_active": false, "kinetic_energy": "O 70%, P 30%", "motion": "stretches P–O antisymmetrically"}, {"frequency_cm-1": 1159, "symmetry": "E (⊥ c)", "relative_intensity": 24, "raman_active": true, "kinetic_energy": "O 70%, P 29%", "motion": "stretches P–O antisymmetrically"}, {"frequency_cm-1": 1211, "symmetry": "A1 (∥ c)", "relative_intensity": 49, "raman_active": true, "kinetic_energy": "O 68%, P 32%", "motion": "stretches P–O antisymmetrically"}, {"frequency_cm-1": 1248, "symmetry": "A2", "relative_intensity": null, "raman_active": false, "kinetic_energy": "O 66%, P 34%", "motion": "stretches P–O antisymmetrically"}]}, "structure": {"cell": {"a": 8.516, "c": 20.511}, "sites": [["Zn", "6a", 0, 0, 0.0003], ["Cr", "6a", 0, 0, 0.1399], ["Ti", "6a", 0, 0, 0.3549], ["P", "18b", 0.0003, 0.2936, 0.2476], ["O", "18b", 0.0051, 0.1925, 0.3093], ["O", "18b", 0.0209, 0.1835, 0.9232], ["O", "18b", 0.1412, 0.4685, 0.8537], ["O", "18b", 0.1668, 0.4852, 0.2417]], "relaxed_in": "r²SCAN+U (U = 1 eV on Cr and 1.4 eV on Ti)", "starting_structure": "a calculated one from the Materials Project"}, "ground_state": {"method": "r²SCAN+U", "program": "dft", "energy_above_hull_meV_per_atom": 8, "magnetic_order": "ferromagnetic", "kind_of_order_is_decided_in_this_method": false}, "notes_on_the_results": {"notes": ["The second strongest line, at 918 cm⁻¹, is 96% as strong as the strongest, so a small error could make them change places.", "The Born charges, as means over directions and each element's atoms, are 2.57 for Zn, 3.56 for Cr, 5.50 for Ti, 4.34 for P and −2.05 for O. A line's dipole needn't follow from the mean Born charges, since their principal values run from 3.52 to 5.12 for P and from −4.54 to −0.98 for O.", "The remaining notes are on the crystal's structure and ground state.", "The magnetic order is undecided, since the lowest states are too close to rank with confidence.", "The gap depends on the order: in r²SCAN+U and on the same k-points, another state, with opposed spins and no net moment, has a gap that is 0.08 eV wider."]}, "run_times": {"this_property": ["r²SCAN+U finite-difference Γ-point phonons with their ground state (36 atoms, 50 k-points, spin-polarised): 16 min on 16 vCPUs (Intel Xeon).", "r²SCAN+U single point with Berry-phase polarisation, 37 runs (36 atoms, 4×4×4 k-mesh, spin-polarised): 27 s to 1.9 min each on 16 vCPUs, summing to 45 min.", "HSE06 single point (36 atoms, 16 k-points, spin-polarised): 2.0 min on 16 vCPUs (Intel Xeon).", "HSE06 DFPT permittivity and Born charges with their ground state (36 atoms, 16 k-points, further k-points of its own for the field's response, spin-polarised): 14 min on 32 vCPUs (Intel Xeon).", "Together these used 24 vCPU-hours."]}}